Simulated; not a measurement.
{"formula": "C28H20Fe2N4O20Sr", "space_group": "P-1", "property": "relaxed structure and formation energy", "method": {"name": "r²SCAN+rVV10", "program": "dft", "known_error": "On molecular and organic crystals with hydrogen in our tests, none with a Hubbard U, it put 14 formation energies 0.1 eV per atom below their measured enthalpies, and made volumes 5% too small, on average. Its competing phases and elements may have used any of our builds. Put on one zero, their energies agreed within 0.13 meV per atom in nine of ten, but about one magnetic run in fifty ended in another state."}, "notes": ["The hull is built from a list of measured and predicted phases of these elements, in the same method. Most of those were relaxed by a learned potential and then loosely by DFT, which in a few left the potential's cell as it was.", "In our tests the cohesive energies of 22 transition metals missed by 0.4 eV per atom on average, and a compound carries its elements' errors in proportion.", "The formation energy leaves out zero-point energy, which matters with so much hydrogen.", "An organic compound can lie far above the hull and still keep, since its bonds change only over high barriers.", "The groups are judged by their atoms' distances, and leave out bonds to metals.", "A label such as C1 counts that element's sites, in the structure's order.", "Our list of phases has no other structure of this formula, so none was compared.", "Without a U, the gap in r²SCAN+rVV10 of a compound with moments on an open d shell can be several times too narrow.", "r²SCAN+rVV10 can choose the wrong magnetic order, or give one to a crystal that really has none."], "values": {"formation_energy_eV_per_atom": -0.667, "energy_above_hull_meV_per_atom": 186, "cohesive_energy_eV_per_atom": 5.34, "band_gap_eV": 1.77, "gap_is_direct": true, "least_direct_gap_eV": 1.77, "density_g_per_cm3": 2.01, "volume_Å3_per_atom": 10.24, "magnetic_order": "antiferromagnetic", "kind_of_order_is_decided_in_this_method": true, "net_moment_μB_per_formula_unit": 0.0, "covalent_groups_of_non_metals_per_formula_unit": {"C7H3NO4": 4, "H2O": 4}, "dimensions_of_bonding": 3, "is_polar": false, "nearest_neighbours_Å": {"O–H": 0.97, "C–H": 1.08, "C–O": 1.23, "C–N": 1.33, "C–C": 1.38, "Fe–O": 1.95, "Sr–O": 2.54}, "neighbours": {"Sr": "8 O at 2.54 to 2.69 Å [distorted SrO₈ cube]", "Fe": "4 O at 1.95 to 1.99 Å and 2 N at 2.15 and 2.17 Å [FeO₄N₂ octahedron, angles 77 to 106°]", "C1, C3, C7 and C12": "1 H at 1.08 Å and 2 C at 1.38 to 1.40 Å (C–C–C 119 to 120°)", "C2 and C8": "1 H at 1.08 Å, 1 N at 1.33 Å and 1 C at 1.39 Å (N–C–C 121°)", "C4, C5, C6 and C13": "2 O at 1.23 to 1.29 Å (123 to 125° apart) and 1 C at 1.50 to 1.51 Å", "C9 and C10": "3 C at 1.39 to 1.51 Å", "C11 and C14": "1 N at 1.34 Å and 2 C at 1.39 to 1.51 Å", "O1": "2 H at 0.98 Å (105° apart)", "O2": "2 H at 0.97 and 0.98 Å (105° apart) and 1 Sr at 2.64 Å", "O3, O5 and O9": "1 C at 1.23 to 1.24 Å and 1 Sr at 2.54 to 2.69 Å", "O4": "1 C at 1.23 Å", "O6, O7, O8 and O10": "1 C at 1.27 to 1.29 Å and 1 Fe at 1.95 to 1.99 Å (C–O–Fe 121 to 143°)", "N1 and N2": "2 C at 1.33 to 1.34 Å (120° apart) and 1 Fe at 2.15 to 2.17 Å", "H1, H5, H6, H7, H8 and H10": "1 C at 1.08 Å", "H2, H3, H4 and H9": "1 O at 0.97 to 0.98 Å, facing 1 O at 1.81 to 1.88 Å (O–H···O 159 to 178°)"}, "lowest_mixture_of_other_formulas": [{"formula": "NH4HCO3", "space_group": "Pccn", "share_of_atoms": 0.533, "formation_energy_eV_per_atom": -0.965, "structure_is_from": "the Materials Project"}, {"formula": "C", "share_of_atoms": 0.293}, {"formula": "Fe2O3", "space_group": "R-3c", "share_of_atoms": 0.067, "formation_energy_eV_per_atom": -1.735, "structure_is_from": "the Materials Project"}, {"formula": "SrCO3", "space_group": "Pnma", "share_of_atoms": 0.067, "formation_energy_eV_per_atom": -2.512, "structure_is_from": "the Materials Project"}, {"formula": "CO2", "space_group": "Pa-3", "share_of_atoms": 0.04, "formation_energy_eV_per_atom": -1.384, "structure_is_from": "the Materials Project"}], "energy_above_that_mixture_meV_per_atom": 186}, "structure": {"cell": {"a": 8.012, "b": 9.541, "c": 11.623, "alpha": 104.52, "beta": 98.14, "gamma": 112.2}, "sites": [["Sr", "1a", 0, 0, 0], ["Fe", "2i", 0.464, 0.771, 0.2284], ["C", "2i", 0.1145, 0.4184, 0.8061], ["C", "2i", 0.1994, 0.3191, 0.7668], ["C", "2i", 0.2242, 0.5765, 0.8792], ["C", "2i", 0.2668, 0.9913, 0.2718], ["C", "2i", 0.2781, 0.0188, 0.5389], ["C", "2i", 0.3012, 0.4324, 0.1012], ["C", "2i", 0.2961, 0.6308, 0.5469], ["C", "2i", 0.3053, 0.6243, 0.4273], ["C", "2i", 0.4215, 0.1241, 0.3788], ["C", "2i", 0.4186, 0.6339, 0.9081], ["C", "2i", 0.4237, 0.1382, 0.5008], ["C", "2i", 0.4322, 0.7585, 0.6445], ["C", "2i", 0.4587, 0.1931, 0.0183], ["C", "2i", 0.4936, 0.5271, 0.8666], ["O", "2i", 0.079, 0.2524, 0.4004], ["O", "2i", 0.1362, 0.8558, 0.8403], ["O", "2i", 0.1343, 0.017, 0.2296], ["O", "2i", 0.1437, 0.9038, 0.4608], ["O", "2i", 0.1848, 0.2964, 0.0363], ["O", "2i", 0.2618, 0.5507, 0.1439], ["O", "2i", 0.2843, 0.8633, 0.2269], ["O", "2i", 0.3073, 0.0467, 0.6558], ["O", "2i", 0.3722, 0.1017, 0.0697], ["O", "2i", 0.4534, 0.1481, 0.9038], ["N", "2i", 0.3844, 0.373, 0.7983], ["N", "2i", 0.441, 0.7392, 0.405], ["H", "2i", 0.036, 0.6305, 0.2166], ["H", "2i", 0.0019, 0.2002, 0.4491], ["H", "2i", 0.0736, 0.8115, 0.752], ["H", "2i", 0.1117, 0.1708, 0.3537], ["H", "2i", 0.1184, 0.1939, 0.712], ["H", "2i", 0.1611, 0.6557, 0.9126], ["H", "2i", 0.1837, 0.5353, 0.5616], ["H", "2i", 0.2024, 0.526, 0.3483], ["H", "2i", 0.2565, 0.9414, 0.8484], ["H", "2i", 0.4291, 0.7695, 0.7389]], "relaxed_in": "r²SCAN+rVV10", "before_relaxation": {"source": "a measured one from the Crystallography Open Database", "space_group": "P-1", "cell": {"a": 8.145, "b": 9.628, "c": 11.736, "alpha": 105.69, "beta": 98.02, "gamma": 111.68}, "sites": [["Sr", "1a", 0, 0, 0], ["Fe", "2i", 0.4689, 0.7713, 0.2318], ["C", "2i", 0.1209, 0.4211, 0.8099], ["C", "2i", 0.2012, 0.3215, 0.7695], ["C", "2i", 0.2291, 0.5775, 0.8826], ["C", "2i", 0.2676, 0.9857, 0.2677], ["C", "2i", 0.2782, 0.0171, 0.5355], ["C", "2i", 0.3065, 0.4334, 0.1051], ["C", "2i", 0.3136, 0.6327, 0.5472], ["C", "2i", 0.3178, 0.6277, 0.4294], ["C", "2i", 0.4154, 0.1213, 0.377], ["C", "2i", 0.4184, 0.6334, 0.9105], ["C", "2i", 0.419, 0.1348, 0.4975], ["C", "2i", 0.4472, 0.7593, 0.6446], ["C", "2i", 0.4604, 0.1943, 0.0129], ["C", "2i", 0.491, 0.5274, 0.8671], ["O", "2i", 0.0825, 0.2537, 0.4079], ["O", "2i", 0.1285, 0.8562, 0.8382], ["O", "2i", 0.1399, 0.0079, 0.2199], ["O", "2i", 0.1454, 0.9051, 0.4582], ["O", "2i", 0.1907, 0.2976, 0.0455], ["O", "2i", 0.2703, 0.5533, 0.1473], ["O", "2i", 0.2881, 0.8582, 0.2288], ["O", "2i", 0.31, 0.0457, 0.6519], ["O", "2i", 0.3775, 0.1023, 0.0614], ["O", "2i", 0.4518, 0.1522, 0.8988], ["N", "2i", 0.383, 0.3732, 0.7981], ["N", "2i", 0.448, 0.742, 0.407], ["H", "2i", 0.0061, 0.6169, 0.2119], ["H", "2i", 0.0096, 0.2178, 0.449], ["H", "2i", 0.0811, 0.8128, 0.7603], ["H", "2i", 0.115, 0.1792, 0.3818], ["H", "2i", 0.1273, 0.2154, 0.7212], ["H", "2i", 0.1759, 0.6453, 0.9128], ["H", "2i", 0.2217, 0.5516, 0.5608], ["H", "2i", 0.2274, 0.5423, 0.3636], ["H", "2i", 0.2334, 0.9236, 0.8422], ["H", "2i", 0.4453, 0.7648, 0.7247]]}}, "measured": ["Measured at an unlisted temperature: a = 8.145 Å, b = 9.628 Å, c = 11.736 Å, α = 105.69°, β = 98.02° and γ = 111.68° (Yang et al., Acta Crystallographica C, 2015; COD 2020101). The relaxed volume is 3.2% smaller. In the measured cell, the relaxed fractional coordinates put every atom but H within 0.15 Å of its measured place, and every H within 0.32 Å. A measured place of H is often rough, above all where it was found with X-rays, which hardly see H and put it too near the atom that it is bonded to."], "notes_on_the_results": {"notes": ["DFT reaches this structure both by itself and after a learned potential has taken the relaxation's first steps. No distortion of lower symmetry was looked for, except any that an order of spins or orbitals brings, so the crystal may be unstable against one.", "The lowest orders that were compared lie within 1 meV per magnetic atom of each other, so in this method the crystal would order only below about 10 K, if at all, unless other pairs of spins couple more strongly.", "The formation energy is relative to fcc Sr (ferromagnetic in r²SCAN+rVV10, unlike the real metal; the moments lower that metal by about 8 meV per Sr atom), ferromagnetic bcc Fe, graphite, O₂ molecules, N₂ molecules and H₂ molecules.", "The band gap is direct, at the zone-boundary point k = (0.5, −0.5, 0.5). The conduction bands are as low at the zone-boundary point k = (0.5, 0, −0.5), to within 0.01 eV. Here k is in the reciprocal axes of the conventional cell."]}, "run_times": {"relaxation_and_ground_state": ["The learned potential PET-OMat, first guess at the structure, which DFT may not use (75 atoms): 38 s on 4 vCPUs (AMD EPYC).", "r²SCAN+rVV10 single point, 23 runs: from 9 s (75 atoms, 12 k-points, light settings) to 27 s (150 atoms, 6 k-points, spin-polarised, light settings) on 16 vCPUs (AMD EPYC), summing to 7.1 min.", "r²SCAN+rVV10 relaxation, 7 runs (75 atoms): from 43 s (18 k-points, 12 steps) to 1.8 min (60 k-points, spin-polarised, 2 steps) on 16 vCPUs (AMD EPYC), summing to 7.3 min.", "r²SCAN+rVV10 single point with band energies, 2 runs (75 atoms, 60 k-points, spin-polarised): 2.8 min (bands at 76 k-points) and 3.0 min (bands at 98 k-points) on 16 vCPUs (AMD EPYC).", "Together these used 5.4 vCPU-hours."]}}